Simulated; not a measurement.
{"material": "amorphous Mg₀.₈Ti₀.₂O₀.₈₇N₀.₂₂ on GaSb", "family": "amorphous insulators on silicon, germanium and other cubic channels", "design": {"channel": "GaSb", "host": "Mg", "guest": "Ti", "share": 0.2, "nitrogen": 0.2}, "what": "band alignment of amorphous Mg₀.₈Ti₀.₂O₀.₈₇N₀.₂₂ and GaSb(001), as the mean of 10 stacks", "method": "A stack is periodic, with two abrupt interfaces on GaSb(001), and has no native oxide, interlayer or hydrogen. No fixed charge is added. Both of the channel's faces end in Ga. The insulator has just enough extra anions to take the electrons of the faces' cut bonds. The insulator was melted and quenched between the faces by the learned potential PET-MAD, with every mass set to 25 u, under restraints that keep the channel whole, its back bonds free of anions, the anions apart and the film unpolarised. Then r²SCAN relaxed it for up to about eight steps at one k-point, with the channel's inner planes held, and lined up the two sides by the potentials at their atoms. The insulator's edges are medians over 5 cells of the glass alone, which PET-MAD quenched and r²SCAN relaxed. They are from PBE0 with 1/ε∞ of exact exchange, in one snapshot of PET-MAD's zero-point and 300 K vibrations. The channel's edges are HSE06's at r²SCAN's lattice, with the valence edge raised as spin–orbit coupling raises r²SCAN's. The code is our DFT code, but for the channel's lattice and spin–orbit shift and the glass's ε∞, which are VASP's. VASP is version 6.6.1, in our patched build r9 for the channel, and its unpatched build for the permittivity. Stacks and cells of the glass are tested by their structures, with limits of our own, and those that fail are left out of the means. A stack fails if no chain of bonds leads through its insulator, if it holds a molecule of N₂, or if it partly crystallised. A cell of the glass fails for either of the last two reasons, and also counts as partly crystallised if neighbouring cations' bond-order vectors q₆ overlap by over 0.5 on average. One with a bond between two anions is also run in r²SCAN on 2×2×2 k-points, and fails unless it has a gap of at least 0.5 eV there. Any that fail several tests are counted under only one. The method's own check against measurements was made without these tests. In 2 of the 5 cells of the glass that count, the conduction edge passes over a different number of empty levels in the snapshot than at rest, so its shift with the vibrations is partly a change of level. The optical permittivity is from r²SCAN in VASP.", "check_against_measurements": {"summary": "This method failed its check, against internal photoemission from one group on 12 channels and photoemission from seven groups on silicon. Between channels, a change in the insulator's conduction edge over the channel's valence edge was 0.68 eV off (root mean square), where 0.5 was allowed and predicting no change gives 0.70. A change of insulator was 0.69 eV off for electrons, against 0.64, and 0.87 for holes, against 0.92. Without silica, both were about twice as far off as predicting no change. Against internal photoemission, the conduction edges of insulators other than silica lay 0.5 eV too low on silicon, on average, and 0.5 eV too high on germanium. Barriers for holes were 0.7 eV too high on average, and Al₂O₃'s and HfO₂'s on silicon 0.9 to 2.3 eV too high. Nine of the alloy channels weren't compared, SiGe among them. The channel's gap, which the barrier for electrons subtracts, is unchecked, as are the density, the permittivity and the bonds.", "properties": {}}, "caveats": ["The potential feels no long-range field, and it sets where the ions near the interface end up, and so the interface's dipole. Melting eight pairs again in r²SCAN moved their mean barriers by up to 0.7 eV, and the standard errors leave that out.", "A stack has a gap if r²SCAN gives it over 0.3 eV at its one k-point. The others are averaged in, and the mean is unsound if they are the majority.", "By our own rule, a cell is partly crystallised if its cations' strongest Bragg peak is over half a perfect crystal's. Glassy ones have 0.15 to 0.4 of it, and some lie between.", "The hybrid's gaps of these glasses can miss those of real films by about 2 eV either way. Silica's is 9.9 eV against a measured 8.9 (Afanas'ev and Stesmans, 2000)."], "percent_of_stacks_with_a_gap": 100.0, "channel_gap_ev": 0.516, "values": {"electron_barrier_ev": 1.779, "hole_barrier_ev": 2.65, "insulator_gap_ev": 4.945, "density_g_cm3": 3.088, "optical_permittivity": 3.638}, "standard_errors_of_sampling": {"electron_barrier_ev": 0.157, "hole_barrier_ev": 0.163, "insulator_gap_ev": 0.069, "density_g_cm3": 0.039, "optical_permittivity": 0.051}, "standard_deviation_between_stacks_ev": 0.375, "with_the_glass_edges_from": {"r2scan": {"electron_barrier_ev": 1.153, "hole_barrier_ev": 1.564}, "hse06": {"electron_barrier_ev": 1.433, "hole_barrier_ev": 2.194}, "dielectric_dependent_pbe0_at_rest": {"electron_barrier_ev": 1.839, "hole_barrier_ev": 2.759}}, "tests_of_the_structures": {"stacks": {"calculated": 10, "passed": 10}, "cells_of_the_glass": {"calculated": 6, "passed": 5, "partly_crystallised": 1}}, "definitions": "The barrier for holes is the channel's valence edge less the insulator's, and that for electrons is the insulator's conduction edge less the channel's. By our own rule, the glass's valence edge passes over one filled level for every 20 anions, which in oxides usually puts it 0.2 to 0.7 eV under the highest, and with nitrogen can put it further. Its conduction edge passes over up to as many empty levels that are spread over fewer than ten atoms.", "run_times": ["r²SCAN and HSE06 on the channel's crystal in our DFT code (8 atoms): 64 s on 16 vCPUs (AMD EPYC).", "melt, quench and vibrations of the glass with PET-MAD, 6 runs (126 atoms): 1,205 to 3,466 s each on 4 vCPUs (AMD EPYC, Intel Xeon).", "r²SCAN relaxation of the glass in our DFT code, 6 runs (126 atoms): 212 to 1,013 s each on 16 vCPUs (AMD EPYC, Intel Xeon).", "levels of the glass in our DFT code, once with HSE06 and twice with dielectric-dependent PBE0, 6 runs (126 atoms): 487 to 698 s each on 16 vCPUs (AMD EPYC, Intel Xeon).", "melt and quench of the insulator on the channel with PET-MAD, 10 runs (289 atoms): 868 to 2,065 s each on 16 vCPUs (AMD EPYC, Intel Xeon).", "r²SCAN relaxation of the stack in our DFT code, 10 runs (289 atoms): 389 to 1,651 s each on 16 vCPUs (AMD EPYC, Intel Xeon)."]}